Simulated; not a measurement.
{"formula": "GdTiO3", "space_group": "Pnma", "property": "a calculation that gave no result", "of": {"calculation": "the phonons' Boltzmann equation", "settings": {"functional": "r2SCAN+U", "temperature": 300, "grain": 100}}, "method": {"name": "the phonons' Boltzmann equation, for the crystal as relaxed in r²SCAN+U (U = 1.4 eV on Ti)", "program": "dft"}, "notes": ["The remaining notes are on the crystal's structure and ground state.", "In our tests on oxides, the gap in r²SCAN with a U missed measured ones by 0.5 eV on average, and was about as often too wide as too narrow.", "r²SCAN+U can choose the wrong magnetic order, or give one to a crystal that really has none."], "caution": "The crystal's structure or ground state is in some doubt; see the notes after the results.", "structure": {"cell": {"a": 5.745, "b": 7.659, "c": 5.391}, "sites": [["Gd", "4c", 0.0733, 0.25, 0.478], ["Ti", "4a", 0, 0, 0], ["O", "4c", 0.4644, 0.25, 0.6156], ["O", "8d", 0.1921, 0.5551, 0.6934]], "relaxed_in": "r²SCAN+U (U = 1.4 eV on Ti)", "starting_structure": "a calculated one from the Materials Project"}, "ground_state": {"method": "r²SCAN+U", "program": "dft", "energy_above_hull_meV_per_atom": 0, "magnetic_order": "ferrimagnetic"}, "notes_on_the_results": {"notes": ["It was stopped before it finished.", "The remaining notes are on the crystal's structure and ground state.", "The lowest calculated mixture of competing phases rests on the fitted energy of Ti, with which that metal's compounds are usually off by 0.1 eV for each of its atoms, and seldom by over 0.3. Alloys and other metal-rich compounds of Ti are left out in r²SCAN+U, and one of them might lower the mixture."]}, "run_times": {"this_calculation": ["PBEsol+U single point, 4 runs (20 atoms, spin-polarised): from 6 s (24 k-points, light settings) to 13 s (36 k-points) on 4 vCPUs (AMD EPYC), summing to 39 s.", "PBEsol+U single point (20 atoms, 180 k-points, spin-polarised): 42 s on 16 vCPUs (AMD EPYC).", "Drawing of randomly displaced supercells: 3 s on 4 vCPUs (Intel Xeon).", "PBEsol+U search for the lowest filling of the orbitals, 2 runs (20 atoms, 18 k-points, spin-polarised, light settings): 6 to 63 s each on 4 vCPUs (AMD EPYC).", "r²SCAN+U single point, 51 runs (spin-polarised): from 2.8 min (60 atoms, 12 k-points) to 59 min (100 atoms, 12 k-points) on 16 vCPUs, summing to 12 h.", "r²SCAN+U single point, 20 runs (spin-polarised): from 12 min (80 atoms, 12 k-points) to 4.7 h (100 atoms, 6 k-points) on 32 vCPUs, summing to 24 h.", "r²SCAN+U single point, with its SCF unconverged, 16 runs (spin-polarised): from 11 min (80 atoms, 2×2×2 k-mesh) to 71 min (100 atoms, 2×2×2 k-mesh) on 16 vCPUs, summing to 8.1 h.", "PBEsol+U relaxation (20 atoms, 36 k-points, spin-polarised, 6 steps): 54 s on 4 vCPUs (AMD EPYC).", "r²SCAN+U single point, out of memory (100 atoms, 2×2×2 k-mesh, spin-polarised): 9 s on 16 vCPUs (AMD EPYC).", "r²SCAN+U single point, unfinished, 2 runs (100 atoms, spin-polarised): 5.0 h (6 k-points) and 5.0 h (9 k-points) on 32 vCPUs.", "PBEsol+U single point with band energies, 2 runs (20 atoms, 180 k-points, spin-polarised): 43 s (bands at 30 k-points) and 54 s (bands at 74 k-points) on 16 vCPUs (AMD EPYC).", "PBEsol+U DFPT permittivity and Born charges with their ground state (20 atoms, 72 k-points, 288-point k-mesh for the field's response in a reduced basis, spin-polarised): 3.0 min on 16 vCPUs (AMD EPYC).", "Together these used 1402 vCPU-hours."]}}